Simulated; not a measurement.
{"formula": "KTlTcBr6", "space_group": "P-31c", "property": "magnetic ground state among collinear orders", "method": {"name": "r²SCAN+rVV10", "program": "dft", "known_error": "On insulators without a U in our tests, it told rightly whether a magnet has a net moment or is an antiferromagnet in 124 of 135, missed measured ordered moments by 0.4 μB on average, and gave an order to 9 of 22 that really have none. Its competing phases and elements may have used any of our builds. Put on one zero, their energies agreed within 0.13 meV per atom in nine of ten, but about one magnetic run in fifty ended in another state."}, "notes": ["The moments are spins alone, and a site's is that within a sphere whose radius is about 0.4 of its atom's shortest bond. That holds only a third to three quarters of a 4d or 5d ion's spin.", "The values with spin–orbit coupling rest on a further run, with no atom moved and the spins started along c. All the others leave it out.", "Without a U, the gap in r²SCAN+rVV10 of a compound with moments on an open d shell can be several times too narrow."], "caution": "Some of these results are doubtful; see the notes after them.", "values": {"magnetic_order": "antiferromagnetic", "kind_of_order_is_decided_in_this_method": true, "net_moment_μB_per_formula_unit": 0.0, "site_moments_μB": {"Tc": [2.19, -2.19], "Br": [0.03, -0.03]}, "with_spin_orbit": {"sizes_of_spin_moments_μB": {"Tc": 2.18}}, "without_it_on_the_same_k_points": {"sizes_of_spin_moments_μB": {"Tc": 2.18}}, "list_of_orders": [{"order": "the ground state's order (spins opposed in all of the Tc–Tc pairs at 7.44 Å)", "energy_meV_per_magnetic_atom": -5.3}, {"order": "spins opposed in 2/3 of the Tc–Tc pairs at 7.44 Å", "energy_meV_per_magnetic_atom": -4.9}, {"order": "spins opposed in half of the Tc–Tc pairs at 7.44 Å", "energy_meV_per_magnetic_atom": -4.4}, {"order": "spins opposed in 1/3 of the Tc–Tc pairs at 7.44 Å", "energy_meV_per_magnetic_atom": -4.1}, {"order": "parallel spins", "energy_meV_per_magnetic_atom": 0}]}, "structure": {"cell": {"a": 7.76, "c": 11.879}, "sites": [["K", "2c", "1/3", "2/3", 0.25], ["Tl", "2b", 0, 0, 0], ["Tc", "2d", "2/3", "1/3", 0.25], ["Br", "12i", 0.0692, 0.4019, 0.6266]], "relaxed_in": "r²SCAN+rVV10", "starting_structure": "a calculated one from the Alexandria database"}, "ground_state": {"method": "r²SCAN+rVV10", "program": "dft", "energy_above_hull_meV_per_atom": 90}, "notes_on_the_results": {"notes": ["By their coarse meshes of k-points, the list's energies can be several meV off.", "Spins are opposed in all of the Tc–Tc pairs at 7.44 Å and in none at 7.76 Å. The spins form alternating (001) layers, 5.9 Å apart. With its spins parallel, the net moment is 3.00 μB per formula unit, which counts the spin outside the spheres too.", "This is the lowest state found from six collinear starts. The list's distances and energies, per Tc, are from rougher runs with fewer k-points, on the structure relaxed from parallel spins. With the two compared states relaxed and with the full k-points, this state lies 5.3 meV per Tc below parallel spins. The list leaves out the state without moments, which lies at +1497."]}}